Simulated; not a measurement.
{"formula": "Fe3VSe4", "space_group": "P-4", "property": "phonon spectrum", "method": {"name": "harmonic phonons by finite displacements in r²SCAN", "program": "The DFT code for the forces and phonopy 4.13 for the interpolation, with our own scripts for the force constants and sums", "known_error": "In our tests of r²SCAN on magnetic insulators, mostly with a U, the highest optical frequency at Γ, without any longitudinal shift, was typically 1% from the measured one and at worst 35% (17 crystals), and the entropy, which lacks the spins' part, up to 22% too low (4)."}, "notes": ["The force constants are from frozen waves at 6 distinct wavevectors, on a superlattice that is at least 11 Å across.", "The LO–TO splitting is from Born charges and ε∞ found by perturbation theory with PBEsol+U, on the crystal as relaxed in PBEsol+U, with a U of 3.5 eV on Fe and 2.4 eV on V, so the longitudinal modes and the highest frequency are less sure than the rest.", "The optical frequencies at Γ are without the shift of the longitudinal modes.", "The sums over the modes are given whether or not the crystal survives to each temperature, and leave out anharmonicity, thermal expansion and the spins' part.", "An instability between the calculated wavevectors could be missed, as could a weak one to a uniform strain.", "The Debye temperature is that of a Debye spectrum with the same mean frequency, and can lie far from the usual one, which rests on the sound waves.", "The dispersion's lines are in the reciprocal axes of the conventional cell, and run from Γ up to the wave that doubles the primitive cell. A point with * is interpolated, which is least sure for the lowest branches, and can make a real mode imaginary. At ζ = 0 the longitudinal modes have their shift for that direction.", "The remaining notes are on the crystal's structure and ground state.", "r²SCAN's large moments can open a gap in a chalcogenide or pnictide of Fe, Co or Ni that is really a metal, as FeSe is, though a real gap may also be over twice as wide.", "r²SCAN can choose the wrong magnetic order, or give one to a crystal that really has none.", "r²SCAN puts the magnetic metals Cr, Fe and Co too low in energy beside many of their compounds, so this crystal's energy above the hull may be too high."], "caution": "The crystal's structure or ground state is in some doubt; see the notes after the results.", "structure": {"cell": {"a": 5.622, "c": 5.529}, "sites": [["Fe", "1a", 0, 0, 0], ["Fe", "2g", 0, 0.5, 0.4799], ["V", "1b", 0, 0, 0.5], ["Se", "4h", 0.2412, 0.2599, 0.7491]], "relaxed_in": "r²SCAN", "starting_structure": "a calculated one from the Alexandria database"}, "values": {"has_imaginary_modes": false, "highest_frequency_cm-1": 324, "optical_frequencies_at_gamma_cm-1": [69, 71, 71, 119, 119, 120, 177, 184, 196, 203, 205, 205, 246, 246, 246, 246, 252, 252, 317, 321, 321], "highest_longitudinal_frequency_at_gamma_cm-1": 322, "frequencies_at_zone_boundary_cm-1": {"X": [36, 37, 57, 62, 77, 81, 117, 119, 123, 164, 174, 185, 203, 204, 236, 240, 245, 246, 247, 251, 254, 318, 318, 324], "Z": [39, 39, 58, 58, 74, 80, 111, 119, 119, 161, 181, 184, 205, 205, 236, 242, 243, 243, 248, 252, 252, 318, 321, 321], "R": [45, 53, 61, 62, 81, 83, 94, 123, 128, 164, 165, 179, 204, 231, 231, 240, 242, 243, 248, 253, 255, 318, 318, 324], "M": [47, 47, 66, 66, 82, 82, 98, 124, 132, 165, 165, 177, 206, 231, 231, 236, 241, 248, 249, 249, 256, 320, 320, 320], "A": [51, 51, 51, 78, 80, 80, 89, 95, 148, 167, 169, 169, 229, 229, 229, 238, 240, 244, 250, 250, 258, 320, 321, 321]}, "dispersion_cm-1": {"(ζ, 0, 0)": {"ζ = 0": [0, 0, 0, 69, 71, 71, 119, 119, 120, 177, 184, 196, 203, 205, 210, 246, 246, 246, 246, 251, 252, 317, 321, 322], "ζ = 1/8*": [12, 13, 28, 68, 70, 72, 119, 119, 120, 176, 181, 194, 203, 205, 215, 245, 245, 247, 247, 251, 252, 317, 321, 322], "ζ = 1/4*": [23, 24, 53, 65, 68, 74, 119, 119, 122, 171, 177, 190, 203, 205, 224, 243, 245, 247, 248, 251, 253, 318, 320, 323], "ζ = 3/8*": [32, 33, 60, 63, 73, 77, 118, 119, 123, 166, 174, 187, 203, 204, 232, 241, 245, 246, 248, 251, 254, 318, 319, 324], "ζ = 1/2": [36, 37, 57, 62, 77, 81, 117, 119, 123, 164, 174, 185, 203, 204, 236, 240, 245, 246, 247, 251, 254, 318, 318, 324]}, "(ζ, ζ, 0)": {"ζ = 0": [0, 0, 0, 69, 71, 71, 119, 119, 120, 177, 184, 196, 203, 205, 210, 246, 246, 246, 246, 251, 252, 317, 321, 322], "ζ = 1/8*": [17, 24, 35, 67, 71, 71, 118, 120, 121, 175, 178, 192, 203, 211, 214, 244, 245, 247, 247, 251, 252, 317, 321, 322], "ζ = 1/4*": [33, 43, 60, 64, 70, 72, 115, 121, 125, 169, 170, 184, 204, 219, 221, 241, 244, 248, 248, 250, 254, 318, 321, 321], "ζ = 3/8*": [44, 48, 66, 66, 74, 78, 106, 123, 130, 165, 166, 179, 205, 227, 228, 238, 243, 248, 248, 249, 256, 319, 320, 321], "ζ = 1/2": [47, 47, 66, 66, 82, 82, 98, 124, 132, 165, 165, 177, 206, 231, 231, 236, 241, 248, 249, 249, 256, 320, 320, 320]}, "(0, 0, ζ)": {"ζ = 0": [0, 0, 0, 69, 71, 71, 119, 119, 120, 177, 184, 196, 205, 205, 210, 246, 246, 246, 247, 251, 251, 317, 321, 321], "ζ = 1/8*": [12, 12, 26, 70, 70, 70, 119, 119, 120, 173, 184, 194, 205, 205, 214, 246, 246, 246, 247, 252, 252, 317, 321, 321], "ζ = 1/4*": [24, 24, 49, 66, 66, 73, 119, 119, 119, 167, 183, 190, 205, 205, 223, 245, 245, 246, 247, 252, 252, 317, 321, 321], "ζ = 3/8*": [34, 34, 61, 61, 68, 76, 115, 119, 119, 163, 181, 186, 205, 205, 231, 244, 244, 244, 248, 252, 252, 318, 321, 321], "ζ = 1/2": [39, 39, 58, 58, 74, 80, 111, 119, 119, 161, 181, 184, 205, 205, 236, 242, 243, 243, 248, 252, 252, 318, 321, 321]}}, "density_of_states": {"bin_width_cm-1": 20, "percent_of_modes": [0, 2, 9, 12, 2, 7, 4, 0, 10, 2, 7, 8, 23, 0, 0, 6, 6]}, "mean_frequency_cm-1": 180, "mean_frequency_by_element_cm-1": {"Fe": 181, "V": 268, "Se": 158}, "debye_temperature_of_the_mean_frequency_K": 346, "widest_gap_cm-1": 59, "branch_groups": [{"branches": 9, "range_cm-1": [0, 148], "kinetic_energy_percent": {"Se": 61, "Fe": 35}}, {"branches": 3, "range_cm-1": [161, 196], "kinetic_energy_percent": {"Se": 87}}, {"branches": 9, "range_cm-1": [203, 258], "kinetic_energy_percent": {"Fe": 60, "Se": 36}}, {"branches": 3, "range_cm-1": [317, 324], "kinetic_energy_percent": {"V": 70, "Se": 24}}], "zero_point_energy_meV_per_atom": 33.5, "vibrational_free_energy_meV_per_atom": {"50 K": 33, "100 K": 28, "200 K": 9, "298 K": -21, "600 K": -155, "1000 K": -392}, "vibrational_entropy_J_per_K_mol_atoms": {"50 K": 4.6, "100 K": 12.0, "200 K": 24.7, "298 K": 33.6, "600 K": 50.4, "1000 K": 63.0}, "isochoric_heat_capacity_J_per_K_mol_atoms": {"50 K": 7.2, "100 K": 14.7, "200 K": 21.2, "298 K": 23.1, "600 K": 24.5, "1000 K": 24.8}, "isochoric_specific_heat_at_298_K_J_per_g_K": 0.346, "mean_on_site_force_constant_N_per_m": {"Fe": 129, "V": 240, "Se": 147}, "rms_displacement_along_one_axis_at_298_K_Å": {"Fe": 0.121, "V": 0.094, "Se": 0.114}, "rms_displacement_along_one_axis_at_0_K_Å": {"Fe": 0.05, "V": 0.042, "Se": 0.045}, "rms_displacement_by_axis_at_298_K_Å": {"Fe": {"c": 0.123, "perpendicular to c": 0.12}, "V": {"c": 0.096, "perpendicular to c": 0.093}, "Se": {"c": 0.115, "perpendicular to c": 0.113}}}, "ground_state": {"method": "r²SCAN", "program": "dft", "energy_above_hull_meV_per_atom": 70, "magnetic_order": "antiferromagnetic"}, "notes_on_the_results": {"notes": ["The zone's boundary is listed only where a wave doubles the cell. The softest mode there has 59% of its kinetic energy on Se and 32% on Fe, and moves the atoms mostly along c. Fe moves furthest.", "The forces are those of its calculated antiferromagnetic order at 0 K.", "The remaining notes are on the crystal's structure and ground state.", "The crystal's relaxation began in space group P-43m with 8 atoms in the primitive cell, and didn't keep that symmetry.", "Against the structure on which the magnetic orders were first compared, the lowest one's relaxation strains the crystal by up to 1.7% and shifts atoms by up to 0.11 Å."]}, "run_times": {"this_property": ["r²SCAN single point, 62 runs (spin-polarised): from 40 s (16 atoms, 144 k-points) to 4.0 min (32 atoms, 72 k-points) on 16 vCPUs, summing to 2.6 h.", "PBEsol+U single point, 2 runs (16 atoms, spin-polarised): 61 s (100 k-points) and 66 s (36 k-points) on 4 vCPUs.", "PBEsol+U relaxation (16 atoms, 36 k-points, spin-polarised, 6 steps): 19 s on 16 vCPUs (AMD EPYC).", "PBEsol+U single point with band energies, 2 runs (16 atoms, 100 k-points, spin-polarised): 25 s (bands at 19 k-points) and 30 s (bands at 32 k-points) on 16 vCPUs (AMD EPYC).", "PBEsol+U DFPT permittivity and Born charges with their ground state (16 atoms, 64 k-points, further k-points of its own for the field's response, spin-polarised): 1.9 min on 16 vCPUs (AMD EPYC).", "phonopy, phonon spectrum and thermal properties from given force constants (8 atoms): 2 s on 4 vCPUs (AMD EPYC).", "phonopy, phonon density of states from given force constants (8 atoms): 1 s on 4 vCPUs (AMD EPYC).", "phonopy, phonon dispersion from given force constants (8 atoms): 2 s on 4 vCPUs (AMD EPYC).", "Together these used 42 vCPU-hours."]}}